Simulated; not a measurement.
{"formula": "Rb2Mg3CdF12", "space_group": "R-3m", "property": "Bader charges", "method": {"name": "r²SCAN, with Bader's analysis of the density", "program": "our DFT code", "known_error": "In our tests on over 100 crystals, our DFT code's and VASP's mean charges of an element differed by 0.01 e in the median, and by about 0.3 e at most, in perchlorates, where our DFT code's match a calculation with all the electrons."}, "notes": ["Sites are numbered by element in the order of the structure's list, and are given only where an element's atoms differ by 0.05 e or more.", "A Bader charge is not an oxidation state: in a salt it's usually smaller, and in an alloy it also counts how the atoms share the space.", "Our own script averages the atoms' charges, and gives any maximum of the density on a bond between two like atoms of a non-metal or metalloid to those atoms.", "The remaining notes are on the crystal's structure and ground state.", "r²SCAN can choose the wrong magnetic order, or give one to a crystal that really has none."], "caution": "The crystal's structure or ground state is in some doubt; see the notes after the results.", "structure": {"cell": {"a": 7.266, "c": 18.372}, "sites": [["Rb", "6c", 0, 0, 0.3944], ["Mg", "9d", 0.5, 0, 0.5], ["Cd", "3a", 0, 0, 0], ["F", "18h", 0.1302, 0.8698, 0.1842], ["F", "18h", 0.1424, 0.8576, 0.942]], "relaxed_in": "r²SCAN", "starting_structure": "a calculated one from the Alexandria database"}, "values": {"mean_charges_e": {"Rb": 0.94, "Mg": 1.79, "Cd": 1.73, "F": -0.75}, "charges_of_unlike_sites_e": {"F1": -0.83, "F2": -0.67}, "mean_basin_volumes_Å3": {"Rb": 29.6, "Mg": 4.3, "Cd": 12.2, "F": 15.9}}, "ground_state": {"method": "r²SCAN", "program": "our DFT code", "energy_above_hull_meV_per_atom": 80, "magnetic_order": "ferromagnetic"}, "notes_on_the_results": {"notes": ["The remaining notes are on the crystal's structure and ground state.", "In r²SCAN, a gap as narrow as this crystal's is often half the real one, or less."]}, "run_times": {"this_property": ["Our DFT code, r²SCAN single point with Bader charges (18 atoms, 196 k-points, spin-polarised): 37 s on 16 vCPUs (Intel Xeon)."]}}